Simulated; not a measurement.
{"material": "amorphous SiO₂/largely crystalline HfO₂ with an oxide layer of 50% Ra and 50% Zr", "family": "dipole layers between amorphous silica and largely crystalline hafnia", "design": {"dopant": "Zr", "codopant": "Ra", "share": 50}, "added_cations_1e14_per_cm2": {"Ra": 3.63, "Zr": 3.63}, "method": "Learned potentials made this structure. NEP89 quenched the two films, and PET-MAD relaxed them, and then, with every mass set to 25 u, melted the middle of the stack at 5000 K, held it at 3200 K for 4.5 ps, cooled it to 1400 K in 9 ps and then to 100 K, and relaxed it. r²SCAN at 500 eV (PAW, Γ point, dipole correction) then relaxed it for up to 12 steps, towards 0.12 eV/Å. Atoms tagged 0 stayed where the potentials put them, and those tagged 2 moved as one body. The undoped stacks' and crystalline oxides' values were calculated beforehand in the DFT code, with the same PAW files. A threshold shift is the vacuum step of a blank, which is the same stack with a layer of HfO₂, less this stack's.", "check_against_measurements": "This method missed its check: for six elements, differences between mean shifts were 0.32 V off, where 0.25 was allowed and predicting no change gives 0.44. That supports a large change's direction, and not its size. The other quantities are unchecked. No measured shift was compared for Ra. No measured shift was compared for Zr.", "limits": "There is no silicon channel, gate metal or fixed charge, and the layer was put at the interface by hand. The potentials have no explicit long-range electrostatics. PET-MAD's energies favour large dipoles more than r²SCAN's do, so it probably exaggerates differences between layers. The slab's free faces can set its gap. The melt's height is fixed by an assumed volume for each oxide, which the added thickness mostly repeats.", "note": "This is one small glass. Its step scatters from glass to glass by 0.6 to 1.2 V, depending on the layer, so only the mean of many is a prediction. A state's shares are as the DFT code divides it among the atoms, and another division would give other shares.", "zero_of_the_shifts": "The blank only adds HfO₂ to HfO₂, which should shift nothing, yet its vacuum step lies 0.26 ± 0.05 V from that of the stack with no layer, for an unknown cause. So the zero of these shifts is unsure by about that much, and those from the blank were mostly more negative than the measured ones.", "threshold_shift_of_all_cells_V": {"mean": -0.737, "standard_error": 0.071, "cells": 128, "mean_from_the_stack_with_no_layer": -0.472}, "r2SCAN": {"vacuum_step_hafnia_less_silica_eV": -1.374, "slab_gap_eV": 3.681, "highest_filled_state_shares": {"Si": 0.0, "O": 0.96, "Hf": 0.04, "Zr": 0.0, "Ra": 0.0}, "lowest_empty_state_shares": {"Si": 0.03, "O": 0.41, "Hf": 0.0, "Zr": 0.47, "Ra": 0.07}, "threshold_shift_V": -0.32, "largest_force_left_eV_per_angstrom": 0.215, "dopants": {"Ra": {"effective_coordination_number": 5.27, "oxygen_bond_angstrom": 2.733, "share_of_its_oxygens_on_Si": 0.52, "share_of_its_oxygens_on_Hf": 0.48}, "Zr": {"effective_coordination_number": 4.39, "oxygen_bond_angstrom": 2.019, "share_of_its_oxygens_on_Si": 0.5, "share_of_its_oxygens_on_Hf": 0.38}}, "Si_O_Si_bridges": 41, "oxygens_on_one_Si": 14, "O_O_bonds": 0}, "structure_from_the_learned_potentials": {"cell_angstrom": [10.5, 10.5, 30.0], "elements": "Si O O O O O Si O O O O O Si Si O Si O O O Si O O O Si O Si Si Si O O Si Si O Si Si Si O O O Si Si O Si O O Si O O O O O Si O Si O O O O Si O Si O Si O O O O O O O O O O O O O O O Hf Hf O O O O O Hf Hf Hf Hf O O O O O O O Hf O Hf Hf O Hf O Hf Hf O O O O O Hf O O O O O O Hf O O O Hf O O Hf Hf O Hf O O Hf O Hf Hf O Hf O O O O O O Hf Hf O Zr O O O O O Ra Ra O Zr Ra O Zr O O O Ra O Zr", "tags": "11011111001111111000010010000111011000100000100000101010101000101110011111122212122121211121221121222221222111211212211212111112221221221112221111111111111111111111", "positions_angstrom": [[9.849, 1.494, 11.851], [2.983, 6.333, 13.473], [5.498, 1.942, 7.932], [5.29, 7.482, 11.84], [7.791, 6.688, 11.942], [3.576, 8.053, 9.98], [2.585, 6.83, 9.574], [4.592, 10.201, 16.24], [8.62, 5.064, 6.832], [3.021, 6.167, 8.138], [3.57, 0.973, 12.666], [9.893, 5.274, 11.204], [4.977, 8.516, 10.629], [2.733, 5.256, 12.36], [5.982, 4.877, 11.409], [10.218, 4.494, 12.58], [8.521, 0.532, 11.863], [2.45, 4.68, 5.929], [6.457, 4.384, 8.161], [3.416, 8.642, 6.393], [3.221, 0.674, 7.572], [8.295, 6.016, 9.338], [1.993, 8.897, 7.189], [6.089, 3.212, 7.11], [0.374, 0.378, 12.52], [8.752, 9.887, 7.454], [2.376, 6.126, 6.624], [6.188, 8.374, 7.944], [5.011, 3.895, 6.106], [3.603, 1.433, 9.977], [5.426, 3.559, 12.191], [4.409, 1.01, 11.336], [9.232, 0.253, 6.155], [8.924, 6.494, 10.73], [3.359, 0.013, 17.228], [0.744, 7.982, 7.716], [3.233, 3.182, 7.925], [9.786, 8.64, 7.627], [1.129, 7.5, 9.241], [7.53, 5.58, 7.948], [8.826, 3.444, 6.733], [0.48, 1.343, 7.772], [0.002, 1.269, 6.213], [3.533, 9.895, 5.363], [2.586, 5.765, 10.808], [3.462, 3.5, 6.325], [7.404, 2.807, 6.262], [4.726, 8.61, 7.326], [8.807, 0.345, 8.774], [3.287, 2.171, 5.419], [9.785, 2.9, 12.672], [3.953, 1.818, 8.474], [9.334, 8.406, 13.967], [2.821, 0.724, 5.966], [6.249, 5.446, 17.291], [9.991, 2.781, 5.806], [5.538, 2.208, 11.334], [9.069, 2.975, 8.275], [6.238, 6.244, 12.237], [6.768, 6.92, 7.526], [9.789, 1.638, 8.832], [0.836, 6.633, 6.786], [6.577, 2.616, 14.955], [7.237, 9.408, 7.28], [5.041, 10.035, 11.11], [3.849, 3.995, 12.498], [1.349, 4.394, 12.733], [3.229, 7.18, 5.712], [1.272, 0.677, 5.452], [9.584, 7.974, 10.848], [6.316, 3.289, 13.502], [6.178, 8.405, 9.55], [1.118, 7.148, 18.772], [8.825, 5.468, 20.912], [8.831, 2.05, 21.002], [9.942, 5.448, 24.588], [1.884, 5.454, 24.627], [7.453, 3.706, 22.819], [2.218, 1.983, 19.233], [0.736, 0.198, 24.208], [8.949, 0.356, 19.075], [9.979, 3.697, 22.631], [1.886, 8.947, 24.627], [8.876, 7.214, 18.927], [4.686, 5.46, 24.569], [10.287, 0.191, 20.552], [3.317, 8.952, 23.093], [10.167, 3.782, 20.463], [2.41, 5.452, 19.133], [6.378, 7.433, 18.948], [4.688, 1.959, 24.571], [0.885, 5.434, 20.613], [9.978, 7.2, 22.631], [4.727, 7.204, 22.61], [3.555, 1.878, 20.865], [6.264, 5.998, 13.826], [8.57, 5.455, 23.115], [3.229, 5.17, 17.126], [8.569, 1.956, 23.115], [0.737, 7.2, 24.21], [7.455, 7.207, 22.82], [5.978, 0.208, 24.203], [4.686, 8.957, 24.567], [2.3, 8.823, 19.324], [0.738, 3.699, 24.21], [2.198, 0.2, 22.809], [4.726, 3.703, 22.614], [3.588, 8.983, 20.934], [0.836, 8.841, 20.725], [3.593, 5.393, 20.884], [5.979, 3.706, 24.202], [0.808, 2.029, 20.691], [6.117, 9.026, 20.794], [7.126, 5.457, 24.632], [6.152, 1.941, 20.902], [2.201, 3.703, 22.812], [9.942, 8.956, 24.587], [7.588, 9.066, 19.282], [8.758, 3.763, 18.898], [1.888, 1.949, 24.627], [3.675, 3.587, 18.998], [5.979, 7.207, 24.199], [6.106, 5.407, 20.462], [1.114, 3.692, 18.777], [5.019, 7.245, 20.494], [7.445, 5.648, 18.961], [6.698, 8.337, 14.848], [3.318, 1.952, 23.095], [7.129, 1.959, 24.637], [7.451, 0.209, 22.821], [4.99, 3.641, 20.562], [7.126, 8.959, 24.633], [3.317, 5.455, 23.095], [5.019, 0.208, 20.525], [2.198, 7.202, 22.808], [8.569, 8.958, 23.114], [8.843, 8.965, 20.928], [2.631, 1.466, 17.096], [1.235, 0.157, 19.069], [4.726, 0.206, 22.614], [9.946, 1.949, 24.584], [9.977, 0.196, 22.628], [10.189, 7.121, 20.492], [7.592, 1.946, 19.426], [9.51, 5.256, 13.801], [9.528, 9.355, 12.269], [7.858, 9.352, 17.222], [5.076, 2.828, 15.685], [8.872, 6.412, 16.158], [10.297, 1.877, 10.338], [6.915, 1.029, 14.804], [10.256, 8.547, 16.68], [4.19, 7.146, 15.534], [7.697, 3.265, 15.871], [8.114, 6.772, 14.436], [2.574, 2.214, 14.344], [3.638, 7.208, 19.033], [6.565, 9.938, 15.887], [3.772, 0.037, 18.842], [6.408, 0.31, 18.958], [6.174, 3.332, 18.808], [9.95, 4.075, 16.334], [2.433, 9.173, 17.165], [4.916, 4.031, 17.288]]}, "structure_after_r2SCAN": {"cell_angstrom": [10.5, 10.5, 30.0], "elements": "Si O O O O O Si O O O O O Si Si O Si O O O Si O O O Si O Si Si Si O O Si Si O Si Si Si O O O Si Si O Si O O Si O O O O O Si O Si O O O O Si O Si O Si O O O O O O O O O O O O O O O Hf Hf O O O O O Hf Hf Hf Hf O O O O O O O Hf O Hf Hf O Hf O Hf Hf O O O O O Hf O O O O O O Hf O O O Hf O O Hf Hf O Hf O O Hf O Hf Hf O Hf O O O O O O Hf Hf O Zr O O O O O Ra Ra O Zr Ra O Zr O O O Ra O Zr", "tags": "11011111001111111000010010000111011000100000100000101010101000101110011111122212122121211121221121222221222111211212211212111112221221221112221111111111111111111111", "positions_angstrom": [[9.796, 1.5, 11.885], [2.92, 6.46, 13.351], [5.498, 1.942, 7.932], [5.279, 7.73, 11.918], [7.702, 6.728, 11.928], [3.565, 8.06, 9.995], [2.574, 6.841, 9.568], [4.602, 10.532, 16.119], [8.62, 5.064, 6.832], [3.021, 6.167, 8.138], [3.746, 0.996, 12.668], [9.77, 5.249, 11.258], [4.961, 8.607, 10.598], [2.634, 5.308, 12.335], [5.734, 5.109, 11.348], [10.116, 4.533, 12.66], [8.489, 0.516, 11.913], [2.45, 4.68, 5.929], [6.457, 4.384, 8.161], [3.416, 8.642, 6.393], [3.221, 0.674, 7.572], [8.278, 6.008, 9.341], [1.993, 8.897, 7.189], [6.089, 3.212, 7.11], [0.348, 0.396, 12.545], [8.752, 9.887, 7.454], [2.376, 6.126, 6.624], [6.188, 8.374, 7.944], [5.011, 3.895, 6.106], [3.532, 1.488, 9.971], [5.304, 3.713, 12.084], [4.449, 1.108, 11.274], [9.232, 0.253, 6.155], [8.85, 6.49, 10.756], [3.367, 0.426, 17.08], [0.744, 7.982, 7.716], [3.233, 3.182, 7.925], [9.786, 8.64, 7.627], [1.126, 7.521, 9.238], [7.53, 5.58, 7.948], [8.826, 3.444, 6.733], [0.48, 1.343, 7.772], [0.002, 1.269, 6.213], [3.533, 9.895, 5.363], [2.499, 5.749, 10.76], [3.462, 3.5, 6.325], [7.404, 2.807, 6.262], [4.726, 8.61, 7.326], [8.807, 0.345, 8.774], [3.287, 2.171, 5.419], [9.754, 2.907, 12.726], [3.953, 1.818, 8.474], [9.29, 8.352, 13.942], [2.821, 0.724, 5.966], [5.891, 5.935, 16.918], [9.991, 2.781, 5.806], [5.486, 2.388, 11.188], [9.069, 2.975, 8.275], [6.127, 6.401, 12.241], [6.768, 6.92, 7.526], [9.789, 1.638, 8.832], [0.836, 6.633, 6.786], [6.43, 2.906, 14.833], [7.237, 9.408, 7.28], [5.082, 10.166, 10.898], [3.718, 4.024, 12.459], [1.249, 4.487, 12.788], [3.229, 7.18, 5.712], [1.272, 0.677, 5.452], [9.568, 7.946, 10.844], [6.296, 3.49, 13.322], [6.165, 8.361, 9.545], [1.094, 7.598, 18.603], [8.905, 5.926, 20.795], [8.812, 2.516, 20.787], [9.966, 5.912, 24.382], [1.908, 5.918, 24.421], [7.476, 4.17, 22.613], [2.196, 2.444, 19.097], [0.76, 0.662, 24.001], [8.946, 0.858, 18.854], [10.003, 4.162, 22.424], [1.91, 9.411, 24.421], [8.844, 7.723, 18.748], [4.71, 5.924, 24.362], [10.269, 0.665, 20.345], [3.341, 9.416, 22.886], [10.116, 4.256, 20.263], [2.387, 5.901, 18.932], [6.342, 7.953, 18.583], [4.712, 2.423, 24.364], [0.909, 5.874, 20.41], [10.002, 7.664, 22.425], [4.751, 7.668, 22.404], [3.564, 2.305, 20.667], [6.143, 6.134, 13.827], [8.594, 5.92, 22.909], [3.042, 5.534, 16.921], [8.593, 2.42, 22.908], [0.761, 7.664, 24.003], [7.479, 7.672, 22.613], [6.001, 0.672, 23.996], [4.71, 9.421, 24.36], [2.283, 9.271, 19.164], [0.762, 4.163, 24.003], [2.222, 0.664, 22.603], [4.75, 4.167, 22.408], [3.593, 9.428, 20.745], [0.817, 9.295, 20.54], [3.646, 5.872, 20.692], [6.003, 4.171, 23.996], [0.8, 2.496, 20.542], [6.124, 9.444, 20.559], [7.15, 5.921, 24.426], [6.15, 2.434, 20.678], [2.225, 4.167, 22.606], [9.966, 9.42, 24.38], [7.604, 9.533, 19.074], [8.678, 4.244, 18.703], [1.912, 2.413, 24.42], [3.614, 4.069, 18.849], [6.003, 7.671, 23.993], [6.143, 5.87, 20.02], [1.042, 4.106, 18.59], [5.05, 7.662, 20.232], [7.367, 6.195, 18.283], [6.709, 8.504, 14.81], [3.342, 2.416, 22.889], [7.153, 2.423, 24.431], [7.475, 0.673, 22.614], [5.026, 4.159, 20.32], [7.15, 9.423, 24.426], [3.341, 5.919, 22.888], [5.03, 0.655, 20.323], [2.222, 7.667, 22.601], [8.593, 9.422, 22.907], [8.836, 9.464, 20.732], [2.703, 1.911, 16.956], [1.234, 0.626, 18.911], [4.749, 0.67, 22.407], [9.97, 2.413, 24.377], [10.001, 0.66, 22.422], [10.168, 7.55, 20.297], [7.553, 2.431, 19.197], [9.399, 5.306, 13.88], [9.509, 9.321, 12.273], [7.942, 9.805, 17.017], [4.897, 3.096, 15.446], [8.511, 6.455, 16.381], [10.24, 1.872, 10.363], [6.89, 1.341, 14.713], [10.265, 8.744, 16.553], [4.043, 7.553, 15.378], [7.455, 3.658, 15.776], [7.93, 6.815, 14.536], [2.412, 2.236, 14.171], [3.616, 7.643, 18.821], [6.56, 10.208, 15.734], [3.776, 0.401, 18.677], [6.399, 0.762, 18.756], [6.07, 3.732, 18.483], [9.88, 4.052, 16.308], [2.346, 9.655, 16.972], [4.727, 4.363, 17.021]]}, "run_times": ["melt and quench of 2 cells with the learned potential PET-MAD, 64 runs (164 atoms): 1,951 to 5,797 s each on 4 vCPUs (AMD EPYC, Intel Xeon).", "r²SCAN relaxation, 128 runs (164 atoms): 260 to 1,866 s each on 16 vCPUs (AMD EPYC, Intel Xeon).", "HSE06 single point, 4 runs (164 atoms): 632 to 1,075 s each on 16 vCPUs (AMD EPYC, Intel Xeon)."]}